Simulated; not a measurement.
{"formula": "AgAsS2O8", "space_group": "R-3", "property": "relaxed structure and formation energy", "method": {"name": "r²SCAN", "program": "dft", "known_error": "On oxides and halides in our tests, it missed measured formation enthalpies by 0.07 eV per atom and volumes by 1% on average. Its competing phases and elements may have used any of our builds. Put on one zero, their energies agreed within 0.13 meV per atom in nine of ten, but about one magnetic run in fifty ended in another state."}, "notes": ["The hull is built from a list of measured and predicted phases of these elements, in the same method. Most of those were relaxed by a learned potential and then loosely by DFT, which in a few left the potential's cell as it was.", "In our tests the cohesive energies of 22 transition metals missed by 0.4 eV per atom on average, and a compound carries its elements' errors in proportion.", "A label such as O1 counts that element's sites, in the structure's order.", "Our list of phases has no other structure of this formula, so none was compared.", "r²SCAN puts Cu's and Ag's filled d levels too high, so such a compound's gap is typically 0.8 to 1.5 eV too narrow, and can close."], "structure": {"cell": {"a": 4.82, "c": 21.869}, "sites": [["Ag", "3a", 0, 0, 0], ["As", "3b", 0, 0, 0.5], ["S", "6c", 0, 0, 0.2491], ["O", "6c", 0, 0, 0.3154], ["O", "18f", 0.002, 0.2925, 0.2255]], "relaxed_in": "r²SCAN", "before_relaxation": {"source": "a calculated one from the Alexandria database", "space_group": "R-3", "cell": {"a": 4.878, "c": 23.203}, "sites": [["Ag", "3a", 0, 0, 0], ["As", "3b", 0, 0, 0.5], ["S", "6c", 0, 0, 0.2452], ["O", "6c", 0, 0, 0.3083], ["O", "18f", 0.0091, 0.2947, 0.223]]}}, "values": {"formation_energy_eV_per_atom": -1.108, "energy_above_hull_meV_per_atom": 73, "cohesive_energy_eV_per_atom": 3.97, "band_gap_eV": 3.83, "gap_is_direct": false, "least_direct_gap_eV": 4.12, "density_g_per_cm3": 4.24, "volume_Å3_per_atom": 12.22, "magnetic_order": "none", "dimensions_of_bonding": 3, "is_polar": false, "nearest_neighbours_Å": {"S–O": 1.45, "As–O": 2.14, "Ag–O": 2.81}, "neighbours": {"Ag": "12 O (6 at 2.81 and 6 at 2.92 Å) [distorted AgO₁₂ cuboctahedron]", "As": "6 O at 2.14 Å [AsO₆ octahedron]", "S": "4 O (1 at 1.45 and 3 at 1.50 Å)", "O1": "1 S at 1.45 Å and 3 Ag at 2.81 Å", "O2": "1 S at 1.50 Å, 1 As at 2.14 Å (S–O–As 131°) and 1 Ag at 2.92 Å"}, "lowest_mixture_of_other_formulas": [{"formula": "As2S2O9", "space_group": "P2_1/c", "share_of_atoms": 0.542, "formation_energy_eV_per_atom": -1.264, "structure_is_from": "the Materials Project"}, {"formula": "Ag2S2O7", "space_group": "P-1", "share_of_atoms": 0.458, "formation_energy_eV_per_atom": -1.082, "structure_is_from": "the Materials Project"}], "energy_above_that_mixture_meV_per_atom": 73}, "notes_on_the_results": {"notes": ["DFT reaches this structure both by itself and after a learned potential has taken the relaxation's first steps. No distortion of lower symmetry was looked for, except any that an order of spins or orbitals brings, so the crystal may be unstable against one.", "Through its 12 O, Ag shares edges with 6 Ag and 6 S, and corners with 6 As. Through its 6 O, As shares corners with 6 Ag and 6 S. Through its 4 O, S shares edges with 3 Ag, and corners with 3 As.", "The formation energy is relative to fcc Ag, black As (not its usual form), orthorhombic S₈ and O₂ molecules.", "No moments survive from a start with parallel spins.", "The band gap is indirect, from a point near k = (0.33, −0.19, 0.58) to the zone-boundary point k = (0, 0, 1.5). The least direct gap lies at a point near k = (0.06, −0.05, 1.5). Here k is in the reciprocal axes of the conventional cell."]}, "run_times": {"relaxation_and_ground_state": ["The learned potential PET-MAD, first guess at the structure, which DFT may not use (12 atoms): 15 s on 4 vCPUs (Intel Xeon).", "r²SCAN single point, 2 runs (12 atoms, spin-polarised): 8 s (64 k-points) and 9 s (81 k-points) on 4 vCPUs (AMD EPYC).", "r²SCAN relaxation, 3 runs (12 atoms): from 8 s (49 k-points, 4 steps) to 14 s (81 k-points, 8 steps) on 4 vCPUs (AMD EPYC), summing to 32 s.", "r²SCAN relaxation (12 atoms, 256 k-points, 2 steps): 6 s on 16 vCPUs (AMD EPYC).", "r²SCAN single point with band energies, 3 runs (12 atoms, 81 k-points): from 8 s (bands at 41 k-points) to 13 s (bands at 69 k-points) on 4 vCPUs (AMD EPYC), summing to 32 s.", "Together these used 8.0 vCPU-minutes."]}}